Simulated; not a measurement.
{"formula": "Ca2Co2GaC", "space_group": "Immm", "property": "magnetic ground state among collinear orders", "method": {"name": "r²SCAN", "program": "dft", "known_error": "On metals of V to Ni other than oxides and halides in our tests, it told rightly whether a magnet has a net moment or is an antiferromagnet in 82 of 96, made strong magnets' net moments 14% too large on average, and gave moments to 13 of 22 that have no magnetic order. Its competing phases and elements may have used any of our builds. Put on one zero, their energies agreed within 0.13 meV per atom in nine of ten, but about one magnetic run in fifty ended in another state."}, "notes": ["The moments are spins alone, and a site's is that within a sphere whose radius is about 0.4 of its atom's shortest bond.", "r²SCAN puts the magnetic metals Cr, Fe and Co too low in energy beside many of their compounds, so one that has been made can seem unstable, most of all where that element is among its competing phases.", "Plain r²SCAN's moments in the antiferromagnetic metals that we tested were about right where the measured ones are large, but 1 to 2 μB too high where those are about 2 μB or less. Plain r²SCAN also gives moments, small or large, to many metals that have no magnetic order."], "caution": "Some of these results are doubtful; see the notes after them.", "values": {"magnetic_order": "antiferromagnetic", "kind_of_order_is_decided_in_this_method": true, "net_moment_μB_per_formula_unit": 0.0, "site_moments_μB": {"Co": [1.01, -1.01]}, "list_of_orders": [{"order": "the ground state's order (spins opposed in none of the Co–Co pairs at 2.50 Å, all at 3.53 Å and all at 4.03 Å)", "energy_meV_per_magnetic_atom": -78}, {"order": "spins opposed in all of the Co–Co pairs at 2.50 Å, all at 3.53 Å and all at 4.03 Å", "energy_meV_per_magnetic_atom": -28}, {"order": "spins opposed in all of the Co–Co pairs at 2.50 Å, all at 3.53 Å and none at 4.03 Å (0.7 μB on Co)", "energy_meV_per_magnetic_atom": -9.1}, {"order": "spins opposed in all of the Co–Co pairs at 2.50 Å, all at 3.53 Å and none at 4.03 Å (0.6 μB on Co)", "energy_meV_per_magnetic_atom": -4.4}, {"order": "no moments", "energy_meV_per_magnetic_atom": 0}]}, "structure": {"cell": {"a": 4.027, "b": 6.035, "c": 8.794}, "sites": [["Ca", "4i", 0, 0, 0.3125], ["Co", "4g", 0, 0.2072, 0], ["Ga", "2b", 0, 0.5, 0.5], ["C", "2d", 0.5, 0, 0.5]], "relaxed_in": "r²SCAN", "starting_structure": "a calculated one, made by putting other elements into a structure from the Materials Project or the Crystallography Open Database and relaxing it with the learned potential PET-OMat"}, "ground_state": {"method": "r²SCAN", "program": "dft", "energy_above_hull_meV_per_atom": 60}, "notes_on_the_results": {"notes": ["By their coarse meshes of k-points, the list's energies can be several meV off.", "Spins are parallel out to 2.50 Å, and opposed in all of the Co–Co pairs at 3.53 Å and in all at 4.03 Å. The spins form (110) layers 1.4 to 2.0 Å apart, two up and two down.", "This is the lowest state found from 19 collinear starts. The list's distances and energies, per Co, are from rougher runs with fewer k-points, on one structure close to the final one. With the two compared states relaxed and with the full k-points, this state lies 61 meV per Co below the state without moments."]}}